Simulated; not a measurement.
{"formula": "Cs2NaCrH6", "space_group": "P-3m1", "property": "electric field gradients and quadrupole couplings", "method": {"name": "r²SCAN", "program": "dft", "known_error": "In our tests on 74 crystals, none a known magnet or with a U, 83 quadrupole couplings lay typically 10% from the measured ones, but small ones can be far off, and in four salts with nearly degenerate d orbitals Fe's Mössbauer splittings were mostly 1.6 to 3 times too large."}, "notes": ["The gradients are for atoms at rest. Vzz is the tensor's principal value of largest size. A coupling is the size of eQVzz/h, for the isotope's tabulated quadrupole moment Q (Stone, IAEA, INDC(NDS)-0833, 2021).", "The gradients are those of the magnetic state, whose order, uneven filling of the orbitals or slight distortion can give a site a gradient or an asymmetry that the structure's symmetry forbids. Where it makes a site's atoms differ, the largest is given. An NQR line leaves out the hyperfine field of that order, which would split it.", "Our tests had no ²H.", "The remaining notes are on the crystal's structure and ground state.", "r²SCAN can choose the wrong magnetic order, or give one to a crystal that really has none."], "caution": "The crystal's structure or ground state is in some doubt; see the notes after the results.", "structure": {"cell": {"a": 6.353, "c": 5.611}, "sites": [["Cs", "2d", "1/3", "2/3", 0.2923], ["Na", "1a", 0, 0, 0], ["Cr", "1b", 0, 0, 0.5], ["H", "6i", 0.1294, 0.8706, 0.6837]], "relaxed_in": "r²SCAN", "starting_structure": "a calculated one from the Alexandria database"}, "values": {"sites": {"Cs": {"Vzz_1e21_V_per_m2": 8.17, "asymmetry": 0.0, "isotope": "133Cs", "quadrupole_coupling_size_MHz": 0.678, "highest_NQR_line_MHz": 0.145}, "Na": {"Vzz_1e21_V_per_m2": -2.35, "asymmetry": 0.0, "Vzz_axis": "along c", "isotope": "23Na", "quadrupole_coupling_size_MHz": 5.91, "highest_NQR_line_MHz": 2.96}, "Cr": {"Vzz_1e21_V_per_m2": 0.54, "asymmetry": 0.0, "isotope": "53Cr", "quadrupole_coupling_size_MHz": 1.97, "highest_NQR_line_MHz": 0.986}, "H": {"Vzz_1e21_V_per_m2": 0.56, "asymmetry": 0.23, "isotope": "2H", "quadrupole_coupling_size_MHz": 0.039, "highest_NQR_line_MHz": 0.031}}}, "ground_state": {"method": "r²SCAN", "program": "dft", "energy_above_hull_meV_per_atom": 0, "magnetic_order": "antiferromagnetic"}, "notes_on_the_results": {"notes": ["The remaining notes are on the crystal's structure and ground state.", "Without a U, the gap in r²SCAN of a compound with moments on an open d shell can be several times too narrow."]}, "run_times": {"this_property": ["r²SCAN single point with electric field gradients (20 atoms, 144 k-points, spin-polarised): 20 s on 16 vCPUs (Intel Xeon)."]}}